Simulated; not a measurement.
{"formula": "K3Ti2Br9", "space_group": "P2_1", "property": "altermagnetism and spin splitting", "method": {"name": "r²SCAN+U+rVV10 (U = 1.4 eV on Ti)", "program": "dft", "known_error": "Its classing of a given order agreed with a second analysis for all 137 antiferromagnets in our tests, and r²SCAN overstated the largest splitting by 40% in the one metal that we set against photoemission (Yang et al., arXiv:2405.12575)."}, "notes": ["These values belong to the calculated collinear order, which may well not be the real one, and another order would have others.", "The splittings leave out spin–orbit coupling, and are between each band and the same band of the other spin at its k-point. Bands are paired in order of energy, which understates a splitting where they cross.", "A mean splitting is over a k-mesh with points where symmetry allows no splitting, which in our tests made it typically 5% too low, and can hide most of a small one.", "The remaining notes are on the crystal's structure and ground state.", "In our tests on five chlorides and bromides, the gap in r²SCAN with a U was up to 1.5 eV too narrow.", "r²SCAN+U+rVV10 can choose the wrong magnetic order, or give one to a crystal that really has none.", "A U can give moments to a compound with one d electron that really has none, as it does the metal SrVO₃, and VO₂, whose ions really pair.", "With a U, an order of the d orbitals can distort a crystal far more than it really does."], "caution": "Some of these results are doubtful; see the notes after them.", "values": {"is_altermagnet": true, "largest_spin_moment_within_a_sphere_μB": 0.85, "wave_type": "d", "mean_splitting_in_the_top_1_eV_of_filled_states_eV": 0.001, "mean_splitting_in_the_bottom_1_eV_of_empty_states_eV": 0.0, "largest_splitting_in_those_filled_states_eV": 0.005, "is_clearly_below_other_sorts_of_order": false, "best_other_order_less_best_altermagnet_meV_per_magnetic_atom": -0.1}, "structure": {"cell": {"a": 7.334, "b": 18.36, "c": 7.378, "beta": 119.69}, "sites": [["K", "2a", 0.0079, 0, 0.0069], ["K", "2a", 0.3249, 0.6886, 0.7046], ["K", "2a", 0.3406, 0.3124, 0.628], ["Ti", "2a", 0.3404, 0.9092, 0.6916], ["Ti", "2a", 0.3459, 0.0923, 0.6537], ["Br", "2a", 0.0192, 0.0033, 0.5577], ["Br", "2a", 0.1185, 0.8333, 0.3768], ["Br", "2a", 0.1311, 0.1601, 0.3114], ["Br", "2a", 0.2258, 0.8419, 0.9197], ["Br", "2a", 0.2276, 0.1713, 0.8505], ["Br", "2a", 0.3222, 0.6596, 0.2524], ["Br", "2a", 0.3278, 0.338, 0.1771], ["Br", "2a", 0.4551, 0.508, 0.0047], ["Br", "2a", 0.4563, 0.9911, 0.4641]], "relaxed_in": "r²SCAN+U+rVV10 (U = 1.4 eV on Ti)", "starting_structure": "a calculated one from the Materials Cloud three-dimensional crystals database, as copied in the data set Massive Atomic Diversity"}, "ground_state": {"method": "r²SCAN+U+rVV10", "program": "dft", "energy_above_hull_meV_per_atom": 0, "magnetic_order": "antiferromagnetic"}, "notes_on_the_results": {"notes": ["In the calculated order, spins are opposed in all of the Ti1–Ti2 pairs at 3.38 Å. An element's sites are numbered as they come in the structure. The real crystal's pattern can be another.", "It is an altermagnet, of d-wave type. No translation or inversion takes one spin's atoms to the other's, but a twofold screw rotation does. So the two spins' bands are split, with a sign that changes across two surfaces through Γ. Of the orders that were searched, the best that isn't an altermagnet lies within 0.5 meV per Ti of it, which is too close to rank. That compares the best order of each sort on the structure and k-points of the search's rougher runs, and so leaves out what each gains by relaxing. An order that alternates from cell to cell is no altermagnet. For each of the 7 distinct ways to double the cell, the one that is most like this order was also run, with no atom moved from this order's own relaxed structure. The lowest of those, which alternates across the (100) planes, lies within 0.5 meV per Ti of it, which is too close to rank. The energy that is given for the best other order counts the lowest of the doubled cells too.", "Its class and wave type belong to the distorted crystal, and can be others in space group P6_3/m, with which the relaxation began.", "The remaining notes are on the crystal's structure and ground state.", "The crystal's relaxation began in space group P6_3/m with 28 atoms in the primitive cell, and didn't keep that symmetry."]}, "run_times": {"this_property": ["r²SCAN+U+rVV10 single point, 8 runs (spin-polarised): from 46 s (28 atoms, 32 k-points) to 2.2 min (56 atoms, 16 k-points) on 16 vCPUs (AMD EPYC), summing to 13 min."]}}